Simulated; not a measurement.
{"formula": "Y5RhAu2", "space_group": "Pbam", "property": "plasma frequency and Fermi velocity", "method": {"name": "r²SCAN", "program": "The DFT code and BoltzTraP2 26.3.1", "known_error": "In our tests on 28 metals, its plasma frequencies missed the measured ones by 13% in the median and were mostly too high, most of all in the magnets Fe and FeSn, at 1.7 and 2.6 times the measured."}, "notes": ["BoltzTraP2 interpolated the bands from 630 irreducible k-points. The sums over the Fermi surface are at 300 K, without spin–orbit coupling. The plasma frequency is Drude's, unscreened. All electrons are taken to have one mean free path λ, which isn't calculated. Correlations that make electrons heavier are left out."], "structure": {"cell": {"a": 7.34, "b": 11.593, "c": 4.746}, "sites": [["Y", "2a", 0, 0, 0], ["Y", "4g", 0.153, 0.2962, 0], ["Y", "4h", 0.182, 0.5871, 0.5], ["Rh", "2c", 0, 0.5, 0], ["Au", "4h", 0.0674, 0.8383, 0.5]], "relaxed_in": "r²SCAN", "starting_structure": "a calculated one from the Alexandria database"}, "values": {"plasma_frequency_eV": 2.13, "rms_fermi_velocity_1e5_m_per_s": 2.31, "resistivity_times_mean_free_path_1e-16_ohm_m2": 28.5, "lowest_plasma_frequency_eV": 1.62, "highest_plasma_frequency_eV": 2.76, "resistivity_times_mean_free_path_along_best_axis_1e-16_ohm_m2": 21.1, "resistivity_times_mean_free_path_along_worst_axis_1e-16_ohm_m2": 36.1}, "ground_state": {"method": "r²SCAN", "program": "dft", "energy_above_hull_meV_per_atom": 19, "magnetic_order": "none"}, "notes_on_the_results": {"notes": ["The plasma frequency is 2.76 eV along c, 1.84 along a and 1.62 along b, with a root mean square of 2.13. On their own k-mesh, these sums have 0.82 states per eV and atom at the Fermi level.", "The resistivity times λ is 21.1 × 10⁻¹⁶ Ω m² along c, 33.2 along a and 36.1 along b, with a harmonic mean of 28.5."]}, "run_times": {"this_property": ["r²SCAN single point with band energies, 7 runs (16 atoms, 126 k-points): from 26 s to 1.9 min (both of those: bands at 320 k-points) on 16 vCPUs, summing to 6.3 min.", "BoltzTraP2, band interpolation and Boltzmann transport, 4 runs (16 atoms): from 2 s (9 bands, 46 irreducible k-points) to 4 s (11 bands, 630 irreducible k-points) on 4 vCPUs (Intel Xeon), summing to 11 s.", "Together these used 1.7 vCPU-hours."]}}